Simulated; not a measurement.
{"formula": "KIrCl6", "space_group": "C2/c", "property": "refractive index and optical absorption", "method": {"name": "r²SCAN+rVV10 by independent particles, moved to HSE06's gap, without excitons, local fields, phonons or spin–orbit coupling", "program": "dft", "known_error": "We have no test on magnets, and in our tests on 54 other crystals with direct gaps over 1.2 eV, it missed the refractive index measured below the gap by 3% on average."}, "notes": ["Spin–orbit coupling, which is left out, may change the gap and this spectrum.", "The onsets share the error of HSE06's gap. In our one test on a magnet of a 4d or 5d metal HSE06's gap was about 2 eV wider than the measured one, and in 44 magnetic insulators of 3d metals it missed by 0.7 eV on average.", "The remaining notes are on the crystal's structure and ground state.", "The ground state's band edges weren't searched for again with spin–orbit coupling, so its gap with that may be too wide. The ground state's two gaps alone don't show whether spin–orbit coupling has inverted the bands.", "Without a U, the gap in r²SCAN+rVV10 of a compound with moments on an open d shell can be several times too narrow.", "The magnetic orders were compared without spin–orbit coupling, which is strong on Ir, and can change which is lowest.", "r²SCAN+rVV10 can choose the wrong magnetic order, or give one to a crystal that really has none."], "caution": "Some of these results are doubtful; see the notes after them.", "structure": {"cell": {"a": 9.379, "b": 8.032, "c": 11.067, "beta": 97.95}, "sites": [["K", "4e", 0, 0.4943, 0.25], ["Ir", "4c", 0.25, 0.25, 0], ["Cl", "8f", 0.0244, 0.1739, 0.9154], ["Cl", "8f", 0.1792, 0.4753, 0.5151], ["Cl", "8f", 0.1921, 0.1896, 0.193]], "relaxed_in": "r²SCAN+rVV10", "starting_structure": "a calculated one from the Alexandria database"}, "values": {"refractive_index_at_long_wavelengths": 2.51, "electronic_permittivity": 6.28, "refractive_index_at_589_nm": 1.92, "refractive_index_at_589_nm_by_polarisation": {"nearly perpendicular to the bc plane": 1.68, "along b": 1.88, "at 5° from c": 2.55}, "birefringence_at_long_wavelengths": 0.428, "birefringence_at_589_nm": 0.866, "abbe_number": null, "onset_of_direct_absorption_at_1_per_μm_eV": 1.22, "onset_above_band_gap_eV": 0.02, "onset_of_direct_absorption_at_10_per_μm_eV": 1.64, "direct_absorption_at_589_nm_per_μm": 25, "efficiency_of_an_ideal_solar_cell_0.5_μm_thick_by_direct_absorption_percent": 32.3}, "ground_state": {"method": "r²SCAN+rVV10", "program": "dft", "energy_above_hull_meV_per_atom": 23, "magnetic_order": "antiferromagnetic"}, "notes_on_the_results": {"notes": ["Every transition is moved up by 0.99 eV, which makes the least direct gap 1.21 eV, as in HSE06. That is also its band gap.", "The transition across r²SCAN+rVV10's least direct gap is forbidden or nearly so: its Kane energy 2|p|²/m is under 0.01 eV. No transition at that point up to 3.0 eV higher has a mean Kane energy of 1 eV.", "The polarisations' onsets lie close together: their spread, from where one reaches 1 per μm to where all do, is 0.04 eV.", "Up to 8 eV, the mean ε₂, smoothed by 0.1 eV, has peaks of 9.8 at 1.8 eV, 3.7 at 5.2 eV and 6.9 at 7.1 eV.", "Light of 589 nm lies above the direct gap, so the index there is the real part of a complex one, which we haven't tested and which can change fast with the wavelength. The mean index doesn't rise from 656 nm to 486, where it is 2.57 and 1.92, so it has no Abbe number.", "Sunlight (AM1.5G) offers 39.7 mA/cm² above the band gap of 1.21 eV, of which a film 500 nm thick on a mirror, with no reflection at its front, absorbs 38.5. With only the radiative loss of a perfect absorber with that gap, a film's efficiency would be 32.3%. That is as uncertain as the absorption near the edge.", "The shift exceeds the gap that it corrects, so the strength of the absorption near the edge is uncertain. Where that absorption is strong, the index is uncertain too, even at long wavelengths. In a magnet one shift for all transitions is crude, and those within an ion's own shell, which colour many such crystals, are missing. If p, d or f levels of Ir form a band edge, spin–orbit coupling mixes them, which can brighten a weak or forbidden transition, though not one that parity forbids.", "The remaining notes are on the crystal's structure and ground state.", "By the formula's charges, its Ir has four 5d electrons, and in an octahedron spin–orbit coupling usually leaves such an ion with no moment (J = 0). So the real crystal may well have no moments on Ir, and no order of them. In our tests K₂OsBr₆ and Ba₂YIrO₆ kept their moments even with the coupling, though both are really non-magnetic (Warzanowski et al., doi:10.1103/PhysRevB.108.125120, 2023; and Hammerath et al., arXiv:1707.06027, 2017)."]}, "run_times": {"this_property": ["HSE06 single point with band energies (32 atoms, 12 k-points, bands at 7 k-points, spin-polarised): 45 s on 32 vCPUs (AMD EPYC).", "r²SCAN+rVV10 single point with independent-particle optics (32 atoms, 120 k-points, 60-point k-mesh for the optics, 305 bands, k·p interpolation between the k-points, spin-polarised): 1.9 min on 16 vCPUs (AMD EPYC).", "r²SCAN+rVV10 single point with independent-particle optics (32 atoms, 120 k-points, 1 k-point for the optics, 60 empty bands, spin-polarised): 74 s on 16 vCPUs (AMD EPYC).", "Together these used 74 vCPU-minutes."]}}